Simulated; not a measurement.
{"formula": "Hf2(PO4)2(SO4)", "space_group": "Cc", "property": "relaxed structure and formation energy", "method": {"name": "r²SCAN", "program": "dft", "known_error": "On oxides and halides in our tests, it missed measured formation enthalpies by 0.07 eV per atom and volumes by 1% on average. Its competing phases and elements may have used any of our builds. Put on one zero, their energies agreed within 0.13 meV per atom in nine of ten, but about one magnetic run in fifty ended in another state."}, "notes": ["A learned potential took the relaxation's first steps, and DFT finished it. No distortion of lower symmetry was looked for, except any that an order of spins or orbitals brings, so the crystal may be unstable against one.", "The values with spin–orbit coupling rest on a further run, with no atom moved. All the others leave it out.", "The hull is built from a list of measured and predicted phases of these elements, in the same method. Most of those were relaxed by a learned potential and then loosely by DFT, which in a few left the potential's cell as it was.", "In our tests the cohesive energies of 22 transition metals missed by 0.4 eV per atom on average, and a compound carries its elements' errors in proportion.", "A label such as Hf1 counts that element's sites, in the structure's order.", "Our list of phases has no other structure of this formula, so none was compared.", "The relaxed crystal is itself among the listed phases, one from the Materials Project.", "The gap in r²SCAN is typically 20 to 30% too narrow, by our tests."], "values": {"formation_energy_eV_per_atom": -2.733, "energy_above_hull_meV_per_atom": 0, "cohesive_energy_eV_per_atom": 6.06, "band_gap_eV": 5.66, "gap_is_direct": false, "least_direct_gap_eV": 5.71, "density_g_per_cm3": 4.15, "volume_Å3_per_atom": 15.15, "magnetic_order": "none", "formation_energy_with_spin_orbit_eV_per_atom": -2.731, "band_gap_with_spin_orbit_eV": 5.59, "least_direct_gap_with_spin_orbit_eV": 5.65, "dimensions_of_bonding": 3, "is_polar": true, "nearest_neighbours_Å": {"S–O": 1.46, "P–O": 1.52, "Hf–O": 1.98}, "neighbours": {"Hf1 and Hf2": "6 O at 1.98 to 2.20 Å [HfO₆ octahedron, uneven bonds, angles 85 to 96°]", "P1 and P2": "4 O at 1.52 to 1.53 Å", "S": "4 O (1 at 1.46, 2 at 1.47 and 1 at 1.48 Å)", "O1, O2, O4, O5, O6, O7, O8 and O9": "1 P at 1.52 to 1.53 Å and 1 Hf at 1.98 to 2.06 Å (P–O–Hf 152 to 163°)", "O3, O10, O11 and O12": "1 S at 1.46 to 1.48 Å and 1 Hf at 2.09 to 2.20 Å (S–O–Hf 150 to 158°)"}, "lowest_mixture_of_other_formulas": [{"formula": "Hf2O(PO4)2", "space_group": "C2/m", "share_of_atoms": 0.382, "formation_energy_eV_per_atom": -3.12, "structure_is_from": "the Materials Project"}, {"formula": "Hf(SO4)2", "space_group": "Pnma", "share_of_atoms": 0.324, "formation_energy_eV_per_atom": -2.056, "structure_is_by_analogy": true}, {"formula": "HfP2O7", "space_group": "P2_1/c", "share_of_atoms": 0.294, "formation_energy_eV_per_atom": -2.886, "structure_is_from": "the Materials Project"}], "energy_above_that_mixture_meV_per_atom": -26}, "structure": {"cell": {"a": 15.363, "b": 8.843, "c": 9.178, "beta": 124.27}, "sites": [["Hf", "4a", 0, 0.2397, 0], ["Hf", "4a", 0.2163, 0.2516, 0.6455], ["P", "4a", 0.1081, 0.0335, 0.8229], ["P", "4a", 0.2479, 0.3921, 0.3245], ["S", "4a", 0.4642, 0.1054, 0.8215], ["O", "4a", 0.0383, 0.1346, 0.8528], ["O", "4a", 0.0341, 0.0641, 0.1603], ["O", "4a", 0.0578, 0.3263, 0.4772], ["O", "4a", 0.1481, 0.3238, 0.1642], ["O", "4a", 0.1771, 0.0674, 0.483], ["O", "4a", 0.1761, 0.1324, 0.7888], ["O", "4a", 0.2485, 0.3671, 0.49], ["O", "4a", 0.2497, 0.4378, 0.7953], ["O", "4a", 0.3451, 0.3168, 0.3492], ["O", "4a", 0.3718, 0.1765, 0.804], ["O", "4a", 0.4614, 0.0576, 0.3474], ["O", "4a", 0.4623, 0.1299, 0.6622]], "relaxed_in": "r²SCAN", "before_relaxation": {"source": "a calculated one from the Materials Project", "space_group": "Cc", "cell": {"a": 15.41, "b": 8.883, "c": 9.216, "beta": 124.02}, "sites": [["Hf", "4a", 0, 0.2395, 0], ["Hf", "4a", 0.2108, 0.2517, 0.6363], ["P", "4a", 0.1051, 0.0376, 0.8192], ["P", "4a", 0.2468, 0.3931, 0.318], ["S", "4a", 0.4596, 0.1049, 0.8179], ["O", "4a", 0.0329, 0.1383, 0.8443], ["O", "4a", 0.0341, 0.062, 0.1568], ["O", "4a", 0.0509, 0.3248, 0.4748], ["O", "4a", 0.1486, 0.3233, 0.1555], ["O", "4a", 0.172, 0.0628, 0.4806], ["O", "4a", 0.1734, 0.1387, 0.7872], ["O", "4a", 0.2434, 0.3652, 0.4801], ["O", "4a", 0.2475, 0.4365, 0.7882], ["O", "4a", 0.3467, 0.3215, 0.3485], ["O", "4a", 0.3647, 0.1734, 0.7943], ["O", "4a", 0.4574, 0.0583, 0.3452], ["O", "4a", 0.461, 0.1299, 0.6615]]}}, "notes_on_the_results": {"notes": ["Through its 6 O, each Hf shares corners with 4 P and 2 S. Through its 4 O, each P shares corners with 4 Hf. Through its 4 O, S shares corners with 4 Hf.", "The formation energy is relative to hcp Hf, black P (measured enthalpies usually start from red P or else from white P, which lies higher), orthorhombic S₈ and O₂ molecules.", "No moments survive from a start with parallel spins.", "The band gap is indirect, from the zone-boundary point k = (1, 0, 0) to a point near k = (0.5, 0, −0.3). The least direct gap lies at a point near k = (0, 0.33, 0). Here k is in the reciprocal axes of the conventional cell."]}, "run_times": {"relaxation_and_ground_state": ["The learned potential PET-MAD, first guess at the structure, which DFT may not use (34 atoms): 15 s on 4 vCPUs (AMD EPYC).", "r²SCAN single point, 2 runs (34 atoms): 26 s (3×3×3 k-mesh, spin-polarised) and 27 s (72 k-points) on 16 vCPUs (AMD EPYC).", "r²SCAN single point (34 atoms, 16 k-points): 23 s on 4 vCPUs (AMD EPYC).", "r²SCAN relaxation (34 atoms, 3×3×3 k-mesh, 7 steps): 30 s on 16 vCPUs (AMD EPYC).", "r²SCAN single point with band energies, 3 runs (34 atoms, 3×3×3 k-mesh): from 17 s (bands at 10 k-points) to 43 s (bands at 66 k-points) on 16 vCPUs (AMD EPYC), summing to 92 s.", "r²SCAN+SOC single point with band energies (34 atoms, 16 k-points, bands at 13 k-points): 42 s on 16 vCPUs (AMD EPYC).", "Together these used 60 vCPU-minutes."]}}